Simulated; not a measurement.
{"material": "amorphous SiO₂/largely crystalline HfO₂ with an oxide layer of 75% Rb and 25% U", "family": "dipole layers between amorphous silica and largely crystalline hafnia", "design": {"dopant": "Rb", "codopant": "U", "share": 25}, "added_cations_1e14_per_cm2": {"Rb": 5.44, "U": 1.81}, "method": "Learned potentials made this structure. NEP89 quenched the two films, and PET-MAD relaxed them, and then, with every mass set to 25 u, melted the middle of the stack at 5000 K, held it at 3200 K for 4.5 ps, cooled it to 1400 K in 9 ps and then to 100 K, and relaxed it. r²SCAN at 500 eV (PAW, Γ point, dipole correction) then relaxed it for up to 12 steps, towards 0.12 eV/Å. Atoms tagged 0 stayed where the potentials put them, and those tagged 2 moved as one body. The undoped stacks' and crystalline oxides' values were calculated beforehand in the DFT code, with the same PAW files. A threshold shift is the vacuum step of a blank, which is the same stack with a layer of HfO₂, less this stack's.", "check_against_measurements": "This method missed its check: for six elements, differences between mean shifts were 0.32 V off, where 0.25 was allowed and predicting no change gives 0.44. That supports a large change's direction, and not its size. The other quantities are unchecked. No measured shift was compared for Rb. No measured shift was compared for U.", "limits": "There is no silicon channel, gate metal or fixed charge, and the layer was put at the interface by hand. The potentials have no explicit long-range electrostatics. PET-MAD's energies favour large dipoles more than r²SCAN's do, so it probably exaggerates differences between layers. The slab's free faces can set its gap. The melt's height is fixed by an assumed volume for each oxide, which the added thickness mostly repeats.", "note": "This is one small glass. Its step scatters from glass to glass by 0.6 to 1.2 V, depending on the layer, so only the mean of many is a prediction. A state's shares are as the DFT code divides it among the atoms, and another division would give other shares.", "zero_of_the_shifts": "The blank only adds HfO₂ to HfO₂, which should shift nothing, yet its vacuum step lies 0.26 ± 0.05 V from that of the stack with no layer, for an unknown cause. So the zero of these shifts is unsure by about that much, and those from the blank were mostly more negative than the measured ones.", "threshold_shift_of_all_cells_V": {"mean": -1.321, "standard_error": 0.109, "cells": 113, "mean_from_the_stack_with_no_layer": -1.048}, "left_out_of_the_mean_because": "the gap was under 0.2 eV", "r2SCAN": {"vacuum_step_hafnia_less_silica_eV": -2.176, "slab_gap_eV": 0.041, "highest_filled_state_shares": {"O": 0.96, "Si": 0.03, "Hf": 0.0, "U": 0.0, "Rb": 0.01}, "lowest_empty_state_shares": {"O": 0.14, "Si": 0.0, "Hf": 0.01, "U": 0.84, "Rb": 0.0}, "threshold_shift_V": 0.9, "largest_force_left_eV_per_angstrom": 0.093, "dopants": {"Rb": {"effective_coordination_number": 5.47, "oxygen_bond_angstrom": 2.9, "share_of_its_oxygens_on_Si": 0.9, "share_of_its_oxygens_on_Hf": 0.21}, "U": {"effective_coordination_number": 4.52, "oxygen_bond_angstrom": 2.015, "share_of_its_oxygens_on_Si": 0.55, "share_of_its_oxygens_on_Hf": 0.45}}, "Si_O_Si_bridges": 41, "oxygens_on_one_Si": 15, "O_O_bonds": 0}, "structure_from_the_learned_potentials": {"cell_angstrom": [10.5, 10.5, 30.0], "elements": "O O O O O O Si O Si Si Si O O O O O Si Si Si O O O O O O Si Si Si O O O Si O O O O Si O O O O Si O O O O Si Si O O Si Si O O Si O O O O O Si Si Si Si O O O Si O O O Si O O Hf O O Hf Hf Hf O O O Hf O O O O Hf O O O Hf O O Hf O O O O Hf O Hf O O Hf O O O O O O Hf Hf Hf O Hf Hf O O O Hf Hf O Hf O O O Hf O Hf O O O O O O O O Hf Hf O O Hf U O Rb U O Rb Rb Rb O O O O Rb O O O Rb", "tags": "01000110010010111010110110011101111010000110111101110000110000011010101022221112112112212212212122211122122221112211111112221112121121212122221111111111111111111", "positions_angstrom": [[2.609, 7.785, 8.453], [6.091, 5.839, 11.871], [5.663, 5.964, 8.67], [4.306, 8.141, 6.504], [8.296, 1.01, 6.341], [7.741, 5.255, 14.562], [7.509, 1.769, 11.553], [8.242, 5.737, 7.665], [5.286, 4.387, 8.604], [8.35, 4.268, 13.365], [10.488, 8.053, 6.618], [6.395, 3.799, 7.594], [5.93, 4.418, 16.068], [2.153, 3.563, 5.884], [5.212, 3.988, 10.18], [1.784, 10.205, 8.311], [4.838, 4.687, 11.64], [8.825, 5.439, 6.178], [1.364, 8.71, 8.869], [3.838, 4.085, 7.942], [3.778, 0.65, 10.075], [9.88, 7.932, 18.402], [0.274, 1.742, 6.174], [7.531, 3.11, 12.507], [6.527, 9.63, 10.335], [6.728, 1.001, 6.671], [0.624, 3.317, 6.419], [6.348, 0.586, 15.365], [7.799, 6.695, 9.967], [8.892, 1.896, 10.618], [6.477, 1.127, 8.299], [5.592, 0.38, 9.555], [10.166, 10.326, 16.795], [9.269, 9.799, 10.527], [6.143, 1.544, 10.721], [6.797, 8.0, 7.689], [2.249, 0.196, 9.843], [1.538, 8.068, 6.101], [9.853, 0.628, 8.369], [2.889, 5.972, 6.429], [6.051, 10.086, 6.248], [0.339, 8.909, 17.446], [3.24, 1.406, 13.125], [4.785, 4.361, 5.525], [0.943, 1.075, 10.389], [4.868, 3.593, 12.879], [4.43, 2.234, 13.704], [9.853, 0.755, 9.957], [9.567, 6.902, 5.88], [3.445, 5.431, 11.654], [7.83, 9.54, 11.292], [7.55, 6.482, 11.549], [9.976, 4.324, 5.849], [4.895, 9.647, 8.569], [7.15, 6.618, 8.482], [6.222, 2.207, 5.688], [3.458, 4.488, 17.264], [1.731, 9.133, 10.422], [7.487, 4.775, 5.415], [0.604, 3.731, 7.973], [3.409, 4.463, 6.408], [5.507, 8.925, 7.251], [6.265, 3.812, 5.974], [6.648, 5.79, 15.66], [5.79, 1.364, 14.061], [0.049, 7.833, 8.27], [3.558, 2.321, 20.898], [2.859, 7.511, 6.869], [8.669, 5.478, 12.243], [9.984, 9.557, 6.27], [7.769, 0.314, 12.327], [9.77, 0.587, 6.762], [8.87, 3.687, 22.57], [1.877, 8.938, 22.577], [7.12, 10.351, 23.056], [3.62, 1.292, 24.585], [8.847, 10.352, 19.04], [5.591, 8.164, 16.936], [1.883, 3.287, 20.373], [5.372, 2.439, 24.158], [1.001, 8.104, 16.265], [1.677, 4.838, 18.979], [3.626, 8.983, 24.536], [0.069, 1.213, 18.697], [7.489, 7.627, 20.243], [1.873, 6.216, 22.768], [7.123, 6.542, 24.58], [2.154, 7.258, 19.445], [7.122, 5.101, 23.054], [1.873, 3.688, 22.573], [3.988, 2.637, 15.294], [5.375, 3.685, 22.572], [3.622, 10.351, 23.059], [7.071, 2.301, 20.647], [8.872, 8.936, 22.574], [7.02, 5.966, 19.248], [0.124, 6.542, 24.582], [5.371, 0.964, 22.77], [7.122, 1.293, 24.58], [5.808, 7.048, 15.126], [0.24, 6.181, 19.46], [0.06, 4.84, 20.977], [8.871, 2.439, 24.155], [3.624, 3.734, 24.53], [7.078, 4.84, 20.921], [1.874, 7.687, 24.16], [1.873, 0.966, 22.769], [0.122, 1.294, 24.582], [3.624, 6.54, 24.581], [5.48, 4.532, 18.814], [8.91, 5.175, 19.041], [1.865, 2.021, 18.787], [0.122, 10.353, 23.058], [3.623, 5.101, 23.054], [9.036, 8.923, 20.413], [8.621, 2.305, 18.67], [5.201, 3.302, 20.553], [3.538, 5.885, 18.857], [5.474, 9.765, 15.714], [1.24, 9.773, 18.579], [0.129, 0.663, 14.054], [5.373, 7.688, 24.156], [1.872, 2.439, 24.158], [0.122, 8.984, 24.533], [5.536, 8.813, 20.391], [3.683, 9.601, 20.759], [7.071, 10.143, 20.883], [8.872, 0.963, 22.768], [1.777, 8.957, 20.44], [5.371, 8.936, 22.571], [7.132, 0.954, 19.122], [5.171, 7.02, 19.577], [5.373, 6.213, 22.765], [10.494, 2.4, 16.832], [7.12, 8.984, 24.53], [6.349, 1.575, 16.694], [7.122, 3.735, 24.532], [3.954, 7.276, 17.292], [0.119, 3.735, 24.529], [0.122, 5.103, 23.055], [8.873, 7.688, 24.159], [8.873, 6.215, 22.768], [0.082, 7.623, 20.853], [8.821, 3.523, 20.392], [9.656, 1.503, 15.379], [10.49, 2.351, 20.443], [4.249, 8.041, 11.076], [4.791, 3.072, 17.145], [7.777, 8.063, 12.069], [1.354, 5.373, 9.69], [2.904, 6.132, 14.991], [1.334, 3.014, 12.296], [9.535, 3.431, 14.075], [5.984, 9.539, 18.526], [7.924, 0.28, 15.132], [5.217, 1.959, 18.877], [9.19, 8.233, 14.552], [0.188, 10.188, 20.939], [3.663, 4.886, 20.761], [7.054, 6.542, 17.152], [2.622, 10.327, 15.339]]}, "structure_after_r2SCAN": {"cell_angstrom": [10.5, 10.5, 30.0], "elements": "O O O O O O Si O Si Si Si O O O O O Si Si Si O O O O O O Si Si Si O O O Si O O O O Si O O O O Si O O O O Si Si O O Si Si O O Si O O O O O Si Si Si Si O O O Si O O O Si O O Hf O O Hf Hf Hf O O O Hf O O O O Hf O O O Hf O O Hf O O O O Hf O Hf O O Hf O O O O O O Hf Hf Hf O Hf Hf O O O Hf Hf O Hf O O O Hf O Hf O O O O O O O O Hf Hf O O Hf U O Rb U O Rb Rb Rb O O O O Rb O O O Rb", "tags": "01000110010010111010110110011101111010000110111101110000110000011010101022221112112112212212212122211122122221112211111112221112121121212122221111111111111111111", "positions_angstrom": [[2.609, 7.785, 8.453], [6.081, 5.88, 11.823], [5.663, 5.964, 8.67], [4.306, 8.141, 6.504], [8.296, 1.01, 6.341], [7.622, 5.273, 14.433], [7.485, 1.792, 11.495], [8.242, 5.737, 7.665], [5.286, 4.387, 8.604], [8.301, 4.312, 13.262], [10.488, 8.053, 6.618], [6.395, 3.799, 7.594], [5.555, 4.565, 15.663], [2.153, 3.563, 5.884], [5.215, 3.991, 10.171], [1.786, 10.209, 8.299], [4.815, 4.756, 11.57], [8.825, 5.439, 6.178], [1.367, 8.72, 8.861], [3.838, 4.085, 7.942], [3.779, 0.656, 10.028], [9.697, 8.068, 18.029], [0.274, 1.742, 6.174], [7.492, 3.14, 12.439], [6.527, 9.656, 10.32], [6.728, 1.001, 6.671], [0.624, 3.317, 6.419], [6.188, 0.628, 15.153], [7.812, 6.746, 9.946], [8.88, 1.916, 10.583], [6.477, 1.127, 8.299], [5.576, 0.39, 9.538], [10.034, 10.354, 16.391], [9.271, 9.814, 10.528], [6.11, 1.566, 10.694], [6.797, 8.0, 7.689], [2.245, 0.211, 9.828], [1.538, 8.068, 6.101], [9.853, 0.628, 8.369], [2.889, 5.972, 6.429], [6.051, 10.086, 6.248], [0.226, 8.995, 17.094], [3.164, 1.492, 12.758], [4.785, 4.361, 5.525], [0.937, 1.08, 10.374], [4.809, 3.689, 12.819], [4.319, 2.265, 13.46], [9.85, 0.763, 9.949], [9.567, 6.902, 5.88], [3.431, 5.518, 11.566], [7.823, 9.574, 11.275], [7.537, 6.534, 11.515], [9.976, 4.324, 5.849], [4.895, 9.647, 8.569], [7.15, 6.618, 8.482], [6.222, 2.207, 5.688], [3.19, 4.498, 16.952], [1.735, 9.144, 10.418], [7.487, 4.775, 5.415], [0.604, 3.731, 7.973], [3.409, 4.463, 6.408], [5.507, 8.925, 7.251], [6.265, 3.812, 5.974], [6.428, 5.876, 15.356], [5.671, 1.407, 13.838], [0.049, 7.833, 8.27], [3.386, 2.537, 20.601], [2.859, 7.511, 6.869], [8.665, 5.522, 12.172], [9.984, 9.557, 6.27], [7.75, 0.356, 12.296], [9.77, 0.587, 6.762], [8.689, 3.898, 22.189], [1.696, 9.149, 22.196], [6.939, 10.562, 22.674], [3.439, 1.503, 24.203], [8.638, 10.46, 18.619], [5.336, 8.221, 16.66], [1.708, 3.488, 20.048], [5.191, 2.65, 23.777], [0.889, 8.134, 15.962], [1.466, 4.997, 18.606], [3.444, 9.194, 24.154], [-0.066, 1.295, 18.545], [7.284, 7.784, 19.905], [1.692, 6.427, 22.386], [6.942, 6.753, 24.198], [1.989, 7.403, 19.083], [6.94, 5.312, 22.672], [1.691, 3.899, 22.191], [3.757, 2.572, 15.038], [5.194, 3.896, 22.19], [3.44, 10.562, 22.677], [6.905, 2.478, 20.242], [8.69, 9.146, 22.192], [6.831, 6.124, 18.896], [-0.058, 6.753, 24.2], [5.189, 1.175, 22.388], [6.941, 1.504, 24.198], [5.679, 7.185, 14.804], [0.052, 6.352, 19.084], [-0.122, 5.035, 20.604], [8.69, 2.65, 23.774], [3.442, 3.944, 24.148], [6.872, 5.003, 20.547], [1.693, 7.898, 23.778], [1.691, 1.176, 22.388], [-0.06, 1.504, 24.201], [3.443, 6.751, 24.199], [5.285, 4.667, 18.417], [8.715, 5.336, 18.68], [1.706, 2.13, 18.564], [-0.059, 10.563, 22.676], [3.441, 5.312, 22.672], [8.836, 9.081, 20.036], [8.515, 2.429, 18.321], [5.029, 3.477, 20.198], [3.322, 6.016, 18.428], [5.245, 9.855, 15.474], [1.091, 9.883, 18.218], [-0.056, 0.786, 13.766], [5.192, 7.899, 23.774], [1.691, 2.649, 23.776], [-0.06, 9.195, 24.152], [5.37, 8.987, 20.004], [3.511, 9.746, 20.371], [6.891, 10.322, 20.497], [8.691, 1.174, 22.386], [1.616, 9.096, 20.068], [5.189, 9.147, 22.189], [6.961, 1.109, 18.714], [5.005, 7.259, 18.982], [5.192, 6.424, 22.384], [10.444, 2.396, 16.58], [6.938, 9.195, 24.148], [6.214, 1.681, 16.455], [6.941, 3.946, 24.15], [3.681, 7.303, 16.806], [-0.062, 3.946, 24.147], [-0.059, 5.314, 22.673], [8.692, 7.899, 23.777], [8.692, 6.426, 22.386], [-0.098, 7.813, 20.48], [8.64, 3.69, 20.021], [9.523, 1.54, 15.178], [10.314, 2.541, 20.174], [4.298, 8.039, 10.908], [4.573, 3.142, 16.83], [7.757, 8.099, 12.053], [1.308, 5.418, 9.634], [2.845, 5.937, 14.513], [1.176, 3.106, 12.134], [9.499, 3.522, 13.991], [5.793, 9.721, 18.169], [7.759, 0.278, 15.01], [4.996, 2.09, 18.57], [8.905, 8.137, 14.596], [0.012, 10.406, 20.49], [3.503, 5.092, 20.362], [6.844, 6.604, 16.831], [2.45, 10.003, 14.473]]}, "run_times": ["melt and quench of 2 cells with the learned potential PET-MAD, 64 runs (161 atoms): 2,244 to 7,553 s each on 4 vCPUs (AMD EPYC, Intel Xeon).", "r²SCAN relaxation, 122 runs (161 atoms): 326 to 2,683 s each on 16 vCPUs (AMD EPYC, Intel Xeon).", "HSE06 single point, 2 runs (161 atoms): 611 to 837 s each on 16 vCPUs (AMD EPYC)."]}